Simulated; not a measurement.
{"formula": "K3Pb2NpS6", "space_group": "C2/m", "property": "orbital make-up of the electronic states", "method": {"name": "r²SCAN+rVV10, with Löwdin's projections of the states", "program": "our DFT code", "known_error": "In our tests on 61 crystals, our DFT code and VASP agreed within 0.05 eV on a centre and 1 point on a share nine times in ten, but another choice of orbitals often changes a share by 10 to 60% of itself, and typically moves a centre by 0.1 eV, or by 0.3 for an early metal's d and 0.7 for a metal's p."}, "notes": ["Our DFT code projects the states on free atoms' orbitals, made orthogonal by Löwdin's method, and our own script averages over energy, so counts and shares are approximate.", "A shell's centre is the mean energy of the middle 80% of its filled states, over all its element's atoms, and its marks are the means around their 10% and 90% points. Its count includes its share of the bonds, so a formally empty shell has one too.", "Energies are from the valence-band top, and states are counted down to −12 eV, or −17 for K 3p, Pb 6s, Pb 6p, Np 6d and S 3p. A shell may have gaps between its marks, so its centre is a mean and needn't be a level. Weight in a distant band can pull a mark far out, and the centre too.", "In reality the 5f states of Np are much changed by spin–orbit coupling and by correlation, which are left out, so their figures are only a rough guide.", "The shares of the highest filled and the lowest empty state are means over any states that are degenerate with them. Those within 0.3 eV can differ, since a flatter band nearby can outweigh that state.", "The rest of the states lies in shells that aren't named, such as most elements' outer s, or in no orbital, as between the atoms. Most metals' empty p shells aren't projected on, so their neighbours' counts and shares take in part of that weight.", "The d shell of Np is wide enough to take in part of the neighbours' states, so its weight in the filled states can be too high.", "These states are calculated without spin–orbit coupling, which would split Pb 6p.", "The remaining notes are on the crystal's structure and ground state.", "A partly filled 5f shell has several states in r²SCAN, and a calculation can end in one that is up to 0.1 eV per atom above the lowest, with another gap and another ranking of the magnetic orders.", "The ground state's moments on neptunium are the spins alone, without the orbital moments that spin–orbit coupling brings. The real moments on neptunium, and their order, may be quite different, or they may vanish.", "r²SCAN puts the filled 5f levels of neptunium too high and the empty ones too low, so the real gap may be much wider than r²SCAN's.", "With spin–orbit coupling a gap in r²SCAN+rVV10 is usually too narrow, so it needn't be nearer the real one than the gap without.", "r²SCAN+rVV10 can choose the wrong magnetic order, or give one to a crystal that really has none."], "values": {"filled_shells": {"K 3p": {"electrons_per_atom": 6.0, "centre_eV": -13.28, "lower_mark_eV": -13.4, "upper_mark_eV": -13.0}, "Pb 6s": {"electrons_per_atom": 1.9, "centre_eV": -6.44, "lower_mark_eV": -9.0, "upper_mark_eV": -0.6}, "Pb 6p": {"electrons_per_atom": 1.5, "centre_eV": null, "lower_mark_eV": null, "upper_mark_eV": -1.7}, "Np 6d": {"electrons_per_atom": 2.5, "centre_eV": null, "lower_mark_eV": null, "upper_mark_eV": -1.0}, "Np 5f": {"electrons_per_atom": 3.9, "centre_eV": -1.0, "lower_mark_eV": -1.9, "upper_mark_eV": -0.2}, "S 3p": {"electrons_per_atom": 4.7, "centre_eV": -1.87, "lower_mark_eV": -3.4, "upper_mark_eV": -0.8}}, "shares_within_0.3_eV_of_the_valence_band_top_percent": {"S 3p": 45, "Np 5f": 42, "Pb 6s": 9, "Pb 6p": 1, "Np 6d": 1, "the rest": 2}, "shares_within_0.3_eV_of_the_conduction_band_bottom_percent": {"Np 5f": 67, "S 3p": 27, "Pb 6p": 1, "Pb 6s": 1, "the rest": 4}, "shares_of_the_highest_filled_state_percent": {"S 3p": 47, "Np 5f": 40, "Pb 6s": 10, "Pb 6p": 1, "the rest": 2}, "shares_of_the_lowest_empty_state_percent": {"Np 5f": 65, "S 3p": 27, "Pb 6s": 3, "Pb 6p": 2, "Np 6d": 1, "the rest": 4}}, "structure": {"cell": {"a": 7.289, "b": 12.548, "c": 7.525, "beta": 108.58}, "sites": [["K", "2a", 0, 0, 0], ["K", "4g", 0, 0.3241, 0], ["Pb", "4h", 0, 0.1675, 0.5], ["Np", "2d", 0, 0.5, 0.5], ["S", "4i", 0.2716, 0, 0.7079], ["S", "8j", 0.2218, 0.3491, 0.7097]], "relaxed_in": "r²SCAN+rVV10", "starting_structure": "a calculated one from the Alexandria database"}, "ground_state": {"method": "r²SCAN+rVV10", "program": "our DFT code", "energy_above_hull_meV_per_atom": 0, "magnetic_order": "antiferromagnetic"}, "notes_on_the_results": {"notes": ["Part of Pb 6p lies far down, among the s bands, which pull its lower mark down to −11.7 eV, and can pull its centre too, which comes out at −3.77 eV, so neither is given as a value.", "Part of Np 6d lies far down, among the s bands, which pull its lower mark down to −11.8 eV, and can pull its centre too, which comes out at −4.33 eV, so neither is given as a value.", "The highest energy at which K 3p holds most of the states is −13.13 eV, and the next band begins 0.40 eV above that."]}, "run_times": {"this_property": ["Our DFT code, r²SCAN+rVV10 single point with density of states (24 atoms, 60 k-points, 280-point k-mesh for the density of states, spin-polarised): 4.0 min on 16 vCPUs (Intel Xeon)."]}}